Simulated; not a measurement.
{"fragment": "MoHCp2", "formula": "MoC10H11", "abbreviations": {"Cp": "cyclopentadienyl, C5H5"}, "face": "Mo₃Si(110)", "about": "Part of a network of reactions for the thermal atomic layer deposition of Mo3Si on itself. The slab was cut from the crystal at rev-vdW-DF2's lattice (a = 4.891 Å), and is 6.7 Å thick, with its lowest 44% of atoms held and Si outermost. In rev-vdW-DF2 it had the lowest surface energy of 15 endings of 5 low-index faces that aren't polar, each in its smallest cell, at chemical potentials midway between those of the film's equilibria with its two neighbouring solids. In rev-vdW-DF2's tests of this slab with Cl, CO and an adatom, a finer k-mesh than the energies' moved an energy of adsorption by up to 0.008 eV (0.5%), a wider cell (where the site was the same) by 0.005 eV (0.3%), and more held layers by 0.05 eV (3.1%), where the percentages are of those energies' mean size.", "method": "Plane-wave PAW DFT. rev-vdW-DF2 made the structures and vibrations, from starts that learned potentials proposed, and r²SCAN+rVV10, optB88-vdW and RPBE are single points on those structures. optB88-vdW is close kin to rev-vdW-DF2, so their agreement shows little, and RPBE has no dispersion, so it binds large fragments too weakly. A star marks what is adsorbed. Each fragment is alone in its cell on a clean face, where a film that grows is crowded and rough. Energies are electronic, with no zero-point energy unless they say so. The slab is Mo72Si36, with its lowest 48 atoms held, in a cell of 2.03 nm² by 25 Å, with a dipole correction. Its k-mesh is 2×2 shifted for structures and 2×2 shifted for energies, which are extrapolated from a Gaussian smearing of 0.2 eV. Each energy had a search for lower electronic states. rev-vdW-DF2's also tested for a magnet, and the other methods have spin only where it found one. Free molecules and solids were relaxed in rev-vdW-DF2 too, in cells and meshes of their own, and each method has one cutoff for them and the slab. Atoms count as bonded within 1.22 times the sum of their covalent radii plus 0.1 Å, and hollows of different stacking aren't told apart. Wavenumbers are with the slab held still, so by the reduced mass the stretch of a bond to one of its atoms is too low, by up to about half where that atom is much the lighter.", "search": "The learned potential PET-MAD relaxed 112 starts, which were made by docking it at random sites. It then tried 96 changes to the lowest. Another learned potential relaxed 144 more starts. DFT relaxed 4 of the proposed structures.", "known_errors": ["Against 9 binding energies of H, O and small molecules on Ru, Rh and Ir, derived from measurements, the mean absolute error was 0.33 eV (29% of the mean size) in rev-vdW-DF2, 0.49 (43%) in r²SCAN+rVV10, 0.33 (29%) in optB88-vdW and 0.29 (25%) in RPBE. In rev-vdW-DF2, all of them were too strong. RPBE's error is mostly that of NH₃ and two alkanes, which it binds too weakly or not at all. In rev-vdW-DF2, 7 differences between them of over 0.2 eV (0.61 on average) were 25% off, and 100% had the right sign. So rev-vdW-DF2 missed our pass mark (0.2 eV and 25%, with differences under 50% off and 85% right in sign). Trends between faces are barely tested. No measured case had a halogen, a precursor or a large ligand, or was on Mo or a compound.", "In all 26 whole reactions that were checked against tabulated enthalpies (of metal halides, carbonyls and RuO₄), all four methods put the way from the gaseous precursor to the film too far uphill, by a mean 1.6 to 1.9 eV a molecule (47% to 57% of the mean size). Their spread doesn't show this error, and how it's shared among the steps is unknown.", "A random 75 early fragments were searched again, about three times as hard and from another seed. In rev-vdW-DF2 that found a state over 0.1 eV lower (3% of a mean formation energy) in 6 of them, by at most 0.8 eV. The larger ones among them had had about 50 to 65 starts on PET-MAD, where later ones have 112."], "first_starts_that_became_something_else_on_PET-MAD": {"MoH(cyclo[CCHCHCHCH])(Cp)* + H*": 1, "MoH([CH]1[CH][CH][CH]([CH]2[CH][CH][CH][CH]2)[CH]1)*": 1}, "formation_energy_eV": {"reaction": "Mo(solid) + 10 CH4(g) → MoHCp2* + 14.5 H2(g)", "rev-vdW-DF2": 10.34, "r²SCAN+rVV10": 11.64, "optB88-vdW": 10.32, "RPBE": 13.23, "range": "2.91 eV, 26% of their mean size (1.32 eV without RPBE)", "signs": "agree"}, "in_rev-vdW-DF2": {"bonded": "Mo to 1 Mo and 1 Si; H to 1 Mo (×2)", "bonds_to_the_slab_Å": {"Mo1–Si(s)": [2.65], "Mo1–Mo(s)": [3.36], "H9–Mo(s)": [2.05], "H22–Mo(s)": [2.0]}, "own_bonds_Å": {"Mo1–C2": 2.33, "Mo1–C4": 2.35, "C2–C4": 1.43, "Mo1–C6": 2.35, "C4–C6": 1.41, "Mo1–C8": 2.32, "C6–C8": 1.44, "Mo1–C10": 2.33, "C2–C10": 1.42, "C8–C10": 1.44, "Mo1–C12": 2.28, "Mo1–C14": 2.28, "C12–C14": 1.43, "Mo1–C16": 2.31, "C14–C16": 1.43, "Mo1–C18": 2.35, "C16–C18": 1.42, "Mo1–C20": 2.31, "C12–C20": 1.43, "C18–C20": 1.43, "Mo1–H22": 1.82}, "bader_charge_e": 0.2, "bader_charges_e": {"Mo1": 1.15, "C2": -0.11, "C4": -0.1, "C6": -0.11, "C8": -0.22, "C10": -0.12, "C12": -0.13, "C14": -0.12, "C16": -0.13, "C18": -0.13, "C20": -0.14}, "work_function_eV": {"clean": 4.7, "with_it": 3.57}, "d_band_centre_of_the_bonded_atoms_when_clean_eV": -0.28, "largest_move_of_a_slab_atom_Å": 0.13, "wavenumbers_cm-1": "49 56 68 93 103 122 134 156 201 291 317 336 366 374 395 569 573 582 588 701 772 786 789 802 807 813 820 821 849 866 873 897 909 911 917 960 980 1008 1030 1045 1050 1053 1069 1110 1136 1201 1238 1312 1330 1353 1364 1375 1390 1395 1415 1421 2743 3090 3118 3128 3134 3139 3144 3148 3151 3161", "poses_and_their_eV_above_it_on_the_structures_mesh": [["Mo to 1 Mo and 1 Si; H to 1 Mo (×2)", 0.0], ["Mo to 1 Mo and 1 Si; C to 1 Mo (×2); H to 1 Mo (×3)", 0.22], ["Mo to 2 Mo and 2 Si; C to 1 Mo; H to 1 Mo (×2)", 0.22], ["Mo to 2 Mo and 1 Si; C to 1 Mo; H to 1 Mo (×2)", 0.25]], "structure_Å": "Mo1 0.00 0.00 2.53; C2 -1.46 0.79 4.16; H3 -1.10 1.44 4.96; C4 -1.51 -0.64 4.21; H5 -1.19 -1.27 5.04; C6 -2.02 -1.11 2.98; H7 -2.20 -2.14 2.70; C8 -2.29 0.05 2.17; H9 -3.06 0.04 1.36; C10 -1.94 1.23 2.90; H11 -2.10 2.25 2.58; C12 1.76 -0.95 3.62; H13 1.75 -1.99 3.94; C14 1.33 0.19 4.37; H15 0.92 0.16 5.38; C16 1.54 1.37 3.58; H17 1.31 2.39 3.86; C18 2.13 0.96 2.36; H19 2.45 1.63 1.56; C20 2.26 -0.46 2.38; H21 2.64 -1.07 1.57; H22 0.15 -1.52 1.53; Mo(s) 0.37 -1.50 -0.46; Si(s) 0.19 1.06 0.10; Mo(s) -2.30 0.12 -0.54"}, "run_times": ["a search for a fragment's poses with the learned potential PET-MAD (130 atoms): 1,271 s on 16 vCPUs (AMD EPYC).", "relaxations with a learned potential, and not DFT (130 atoms): 37 s on one shared H100.", "rev-vdW-DF2 relaxation of a slab, 5 runs (108 to 130 atoms): 55 to 2,895 s each on 16 vCPUs (AMD EPYC, Intel Xeon).", "rev-vdW-DF2 single point on a slab, with a search for lower electronic states, 3 runs (108 to 130 atoms): 33 to 573 s each on 16 vCPUs (AMD EPYC).", "r²SCAN+rVV10 single point on a slab, with a search for lower electronic states, 2 runs (108 to 130 atoms): 122 to 312 s each on 16 vCPUs (AMD EPYC, Intel Xeon).", "optB88-vdW single point on a slab, with a search for lower electronic states, 2 runs (108 to 130 atoms): 48 to 247 s each on 16 vCPUs (AMD EPYC, Intel Xeon).", "RPBE single point on a slab, with a search for lower electronic states, 2 runs (108 to 130 atoms): 31 to 74 s each on 16 vCPUs (AMD EPYC, Intel Xeon).", "rev-vdW-DF2 force constants of an adsorbate by finite differences in the DFT code, 4 runs (130 atoms): 1,957 to 3,005 s each on 16 vCPUs (Intel Xeon)."]}